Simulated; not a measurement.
{"formula": "La2Pt6Si", "space_group": "C2/m", "property": "plasma frequency and Fermi velocity", "method": {"name": "r²SCAN", "program": "The DFT code and BoltzTraP2 26.3.1", "known_error": "In our tests on 28 metals, its plasma frequencies missed the measured ones by 13% in the median and were mostly too high, most of all in the magnets Fe and FeSn, at 1.7 and 2.6 times the measured."}, "notes": ["BoltzTraP2 interpolated the bands from 2496 irreducible k-points. The sums over the Fermi surface are at 300 K, without spin–orbit coupling. The plasma frequency is Drude's, unscreened. All electrons are taken to have one mean free path λ, which isn't calculated. Correlations that make electrons heavier are left out."], "values": {"plasma_frequency_eV": 3.7, "rms_fermi_velocity_1e5_m_per_s": 5.14, "resistivity_times_mean_free_path_1e-16_ohm_m2": 19.7, "lowest_plasma_frequency_eV": 3.27, "highest_plasma_frequency_eV": 4.0, "resistivity_times_mean_free_path_along_best_axis_1e-16_ohm_m2": 16.6, "resistivity_times_mean_free_path_along_worst_axis_1e-16_ohm_m2": 24.8}, "structure": {"cell": {"a": 9.865, "b": 5.707, "c": 6.207, "beta": 104.54}, "sites": [["La", "4i", 0.3607, 0, 0.1573], ["Pt", "4i", 0.1183, 0, 0.6997], ["Pt", "8j", 0.1365, 0.2518, 0.3065], ["Si", "2a", 0, 0, 0]], "relaxed_in": "r²SCAN", "starting_structure": "a calculated one from the Alexandria database"}, "ground_state": {"method": "r²SCAN", "program": "dft", "energy_above_hull_meV_per_atom": 43, "magnetic_order": "none"}, "notes_on_the_results": {"notes": ["The plasma frequency is 4.00 eV at 4° from [101], 3.79 along b and 3.27 at 23° from [10−1], with a root mean square of 3.70. On their own k-mesh, these sums have 0.37 states per eV and atom at the Fermi level.", "The resistivity times λ is 16.6 × 10⁻¹⁶ Ω m² at 5° from [101], 19.3 along b and 24.8 at 21° from [10−1], with a harmonic mean of 19.7."]}, "run_times": {"this_property": ["r²SCAN single point with band energies, 9 runs (9 atoms, 294 k-points): from 9 s (bands at 129 k-points) to 43 s (bands at 889 k-points) on 16 vCPUs, summing to 2.9 min.", "BoltzTraP2, band interpolation and Boltzmann transport, 4 runs (9 atoms, 6 bands): from 4 s (129 irreducible k-points) to 27 s (2,496 irreducible k-points) on 4 vCPUs (Intel Xeon), summing to 42 s.", "Together these used 49 vCPU-minutes."]}}